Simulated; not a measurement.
{"formula": "MgSnSb2", "space_group": "I-42d", "property": "point defect", "of": {"defect": "interstitial H"}, "method": {"name": "r²SCAN+rVV10 supercell at one k-point, searched from several starting structures in PBEsol, corrected for its size, and set against HSE06's band edges", "program": "VASP 6.6.1, with our DFT code for the band edges and the permittivity, and pydefect 0.10.1 for the correction", "known_error": "Hydrogen's levels were 0.07 eV from measured ones on average in eight semiconductors; formation energies were 0.5 eV off for Schottky and Frenkel pairs, nearly all in halides, and a like calculation of neutral oxygen vacancies was 0.8 eV off."}, "notes": ["Charges from +1 to −1 were calculated, in a supercell of 48 atoms whose images lie 12.2 Å apart. There, at one mean-value k-point, away from Γ, VASP relaxed ten defect structures with PBEsol, and then, with r²SCAN+rVV10, the best at each charge that the defect held. A relaxation stops, often at its first step in the second functional, once it is predicted to gain under 4 meV more in the first or 8 meV in the second, and that gain is counted. One that runs out of steps may have up to 50 meV left. The size correction (after Kumagai and Oba) uses a static permittivity of 13.3 to 14.1 by axis.", "H₂ is taken as no richer than at 1000 K and 1 bar, and all else is at 0 K.", "Only its likeliest places were calculated, so a lower one may have been missed. Only the nearest neighbours are listed, so longer bonds may be left out.", "The remaining notes are on the crystal's structure and ground state.", "Without spin–orbit coupling, a narrow gap in r²SCAN+rVV10 of a compound of Sb, Te, Hg or Tl can be too wide as well as too narrow.", "With spin–orbit coupling a gap in r²SCAN+rVV10 is usually too narrow, so it needn't be nearer the real one than the gap without."], "caution": "Some of these results are doubtful; see the notes after them.", "structure": {"cell": {"a": 6.538, "c": 12.842}, "sites": [["Mg", "4a", 0, 0, 0], ["Sn", "4b", 0, 0, 0.5], ["Sb", "8d", 0.249, 0.25, 0.125]], "relaxed_in": "r²SCAN+rVV10", "starting_structure": "a calculated one, made by putting other elements into a structure from the Materials Project or the Crystallography Open Database and relaxing it with the learned potential PET-OMat"}, "values": {"host_band_gap_eV": 1.02, "stable_charges": [1, -1], "further_charges_may_be_stable": true, "transition_levels": [{"charges": "+1/-1", "above_valence_band_eV": 0.64, "below_conduction_band_eV": 0.39}], "formation_energy_with_fermi_level_at_valence_band_top_eV": {"+1": 1.08, "-1": 2.35}, "formation_energy_with_fermi_level_in_mid_gap_eV": 1.6, "growth_for_these_energies": {"favours_the_defect": "most", "chemical_potentials_from_elements_at_0_K_eV": {"H": -0.71}, "in_equilibrium_with": ["H₂ gas at 1000 K and 1 bar"]}}, "ground_state": {"method": "r²SCAN+rVV10", "program": "our DFT code", "energy_above_hull_meV_per_atom": 22, "magnetic_order": "none"}, "notes_on_the_results": {"notes": ["Aligned by the mean electrostatic potential, HSE06's valence-band top lies 0.16 eV below r²SCAN+rVV10's, and its conduction-band bottom 0.08 eV above r²SCAN+rVV10's, whose gap is 0.78 eV with the supercell's settings. These values leave out spin–orbit coupling, which narrows the ground state's gap by 0.18 eV. Unless it is said below, a deep level stays put while those edges move, so its depth changes by that edge's shift.", "The level (+1/−1) is where those two charges cross, but the charge 0 may be stable between them, since the search for a trapped electron found only one that has at most a quarter of its orbital on any one atom, and whose depth this method can't give. The charge of −1 may not be stable at all, since the state at a charge of 0 may lie lower.", "At a charge of +1, it has 1 Sb at 1.77 Å and 1 Mg at 2.04 Å. At a charge of −1, it has 2 Mg at 1.90 Å, and 2 Mg atoms have moved 0.7 Å towards it.", "These further numbers aren't settled. By r²SCAN+rVV10's own states, at +1, 0 and −1, (+1/0) lies 0.02 eV inside the conduction band. At a charge of 0 the search for a trapped electron found one that is bound by 0.02 eV, but only 16% of it lies on its leading atom. The distortion that traps the electron costs 0.27 eV, so that its light would peak at 0.74 eV."]}, "run_times": {"this_property": ["Our DFT code, r²SCAN single point, 2 runs (8 atoms): 6 s (32 k-points) and 10 s (147 k-points) on 4 vCPUs.", "Our DFT code, r²SCAN single point with band energies, 3 runs (8 atoms, 75 k-points): from 5 s (bands at 4 k-points) to 23 s (bands at 61 k-points) on 4 vCPUs, summing to 37 s.", "Our DFT code, HSE06 single point with band energies (8 atoms, 75 k-points, bands at 2 k-points): 45 s on 16 vCPUs (AMD EPYC).", "Our DFT code, r²SCAN DFPT Γ-point phonons, permittivity and Born charges with their ground state (8 atoms, 75 k-points, further k-points of its own for the field's response): 1.9 min on 4 vCPUs (AMD EPYC 9R45).", "pydefect, finite-size charge corrections, 17 runs: 2 to 3 s each on 4 vCPUs (AMD EPYC), summing to 40 s.", "Its runs, timed or not, include those on the perfect crystal, and any on an element, but not those behind its hull of competing phases."]}}